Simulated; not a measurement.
{"formula": "TlInTe2", "space_group": "I4/mcm", "property": "relaxed structure and ground state", "method": {"name": "r²SCANh", "program": "dft", "in_general": "The crystal is relaxed with density functional theory in a plane-wave PAW code, using r²SCANh, a hybrid of r²SCAN with a tenth of exact exchange, with spin. DFT starts from a learned potential's guess (PET-MAD or PET-OMat) where that lies near the starting structure, and from the starting structure too where the guess goes far. A few collinear magnetic orders are tried wherever a moment survives, and the relaxation keeps the starting symmetry unless such an order lowers it. All this is at 0 K, for perfectly ordered crystals, without zero-point energy, spin–orbit coupling, a Hubbard U or long-range dispersion forces. Here r²SCAN relaxes each crystal first and searches its magnetic orders. r²SCANh then relaxes it again on a coarser k-mesh, and its energy is corrected to the usual mesh by the change that r²SCAN shows between the two. That leaves an error of about 2 meV per atom in an insulator, and up to 20 in a metal. Where both functionals give a crystal no moments and a gap of over 0.15 eV, and r²SCAN shows that the coarser mesh displaces its structure, that is corrected in the same way.", "caveats": ["Spin–orbit coupling, which is left out, may narrow this gap. In our tests on 202 insulators with thallium, pooled over methods from PBE and r²SCAN to hybrids and G₀W₀, it took 0.15 eV off the gap in the median, and up to 1.0."]}, "structure": {"cell": {"a": 8.648, "c": 7.276}, "sites": [["Tl", "4a", 0, 0, 0.25], ["In", "4b", 0, 0.5, 0.25], ["Te", "8h", 0.1763, 0.6763, 0]], "relaxed_in": "r²SCANh", "starting_structure": "a measured one from the Crystallography Open Database", "before_relaxation": {"space_group": "I4/mcm", "cell": {"a": 8.478, "c": 7.185}, "sites": [["Tl", "4a", 0, 0, 0.25], ["In", "4b", 0, 0.5, 0.25], ["Te", "8h", 0.18, 0.68, 0]]}}, "values": {"volume_Å3_per_atom": 34.01, "density_g_per_cm3": 7.01, "formation_energy_eV_per_atom": -0.528, "band_gap_eV": 1.36, "least_direct_gap_eV": 1.46, "magnetic_order": "none"}, "measured": ["Measured at an unlisted temperature: a = 8.478 Å and c = 7.185 Å (Banys et al., Materials Letters 9, 269, 1990; COD 1537729). The relaxed volume is 5.4% larger. In the measured cell, the relaxed fractional coordinates put every atom within 0.05 Å of its measured place."], "notes_on_the_results": {"notes": ["Relaxed TlInTe₂: space group I4/mcm, 8 atoms in the primitive cell, 34.01 Å³ per atom, 7.01 g/cm³", "Neighbours: Tl has 2 Tl at 3.64 Å and 8 Te at 3.67 Å. In has 4 Te at 2.82 Å [InTe₄ tetrahedron, angles 100 to 115°]. Te has 2 In at 2.82 Å (80° apart) and 4 Tl at 3.67 Å. The shortest In–In distance is 3.64 Å.", "Formation energy: −0.528 eV per atom, from hcp Tl (space group P6_3/mmc), tetragonal In (space group I4/mmm) and trigonal Te (space group P3_121).", "Magnetism: no moments.", "r²SCAN had relaxed the crystal to 34.09 Å³ per atom.", "Band gap (r²SCANh): 1.36 eV, indirect, from the zone-boundary point k = (1, 0, 0) to a point near k = (0.5, 0.5, 0.25). The least direct gap is 1.46 eV, at a point near k = (1, 0, 0.08). Spin–orbit coupling, which is left out, may narrow this gap. In our tests on 202 insulators with thallium, pooled over methods from PBE and r²SCAN to hybrids and G₀W₀, it took 0.15 eV off the gap in the median, and up to 1.0. On this structure r²SCAN's gap is 0.95 eV, and its least direct gap is 1.08 eV. Here k is in the reciprocal axes of the conventional cell."]}, "run_times": {"this_calculation": ["r²SCAN single point, 3 runs (8 atoms): from 2 s (3×3×3 k-mesh) to 27 s (32 k-points, spin-polarised) on 4 vCPUs, summing to 43 s.", "r²SCAN relaxation, 2 runs (8 atoms): 29 s (32 k-points, 6 steps) and 59 s (144 k-points, 5 steps) on 4 vCPUs (Intel Xeon).", "r²SCANh relaxation (8 atoms, 3×3×3 k-mesh, 4 steps): 2.5 min on 16 vCPUs (Intel Xeon).", "r²SCAN single point with band energies, 4 runs (8 atoms, 32 k-points): from 9 s (bands at 12 k-points) to 21 s (bands at 37 k-points) on 4 vCPUs, summing to 58 s.", "r²SCANh single point with band energies (8 atoms, 4×4×4 k-mesh, bands at 4 k-points): 2.4 min on 16 vCPUs (Intel Xeon).", "Together these used 91 vCPU-minutes."]}}